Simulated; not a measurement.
{"formula": "PbTcI6", "space_group": "C2/m", "property": "magnetic ordering temperature, exchange couplings and magnons", "method": {"name": "r²SCAN+rVV10 fit to collinear orders' energies, with a classical Monte Carlo", "program": "The DFT code and UppASD 6.0.2", "known_error": "On insulators in our tests, it came within a quarter of the measured ordering temperature for 8 of 17, and was mostly too high."}, "notes": ["The couplings are from the energies of collinear orders, with the relaxed crystal held. 16 runs were made, in cells of up to 32 atoms. The k-meshes have 8 to 20 points.", "The magnons are from linear spin-wave theory without anisotropy.", "The Curie–Weiss temperature is much rougher than an ordering temperature, and can have the wrong sign where couplings compete.", "A coupling's neighbours are the number of such pairs that an atom of its first site has, on average.", "With the same couplings, quantum spins S would have mean-field and Curie–Weiss temperatures (S + 1)/S times as large as these classical ones.", "The values leave out spin–orbit coupling.", "The remaining notes are on the crystal's structure and ground state.", "Without a U, the gap in r²SCAN+rVV10 of a compound with moments on an open d shell can be several times too narrow.", "With spin–orbit coupling a gap in r²SCAN+rVV10 is usually too narrow, so it needn't be nearer the real one than the gap without.", "r²SCAN+rVV10 can choose the wrong magnetic order, or give one to a crystal that really has none."], "caution": "Some of these results are doubtful; see the notes after them.", "structure": {"cell": {"a": 9.004, "b": 11.116, "c": 7.774, "beta": 113.75}, "sites": [["Pb", "2a", 0, 0, 0], ["Tc", "2c", 0, 0, 0.5], ["I", "4i", 0.2725, 0, 0.4267], ["I", "8j", 0.133, 0.1759, 0.7661]], "relaxed_in": "r²SCAN+rVV10", "starting_structure": "a calculated one from the Alexandria database"}, "values": {"neel_temperature_K": 35, "mean_field_temperature_K": 49, "curie_weiss_temperature_K": -49, "model_keeps_the_order": true, "magnon_bandwidth_meV": 8.5, "fastest_magnon_speed_km_per_s": 6.1, "slowest_magnon_speed_km_per_s": 3.9, "mean_spins_with_what_they_induce_μB": {"Tc": 3.0}, "chief_couplings": [{"pair": "Tc–Tc", "distance_Å": 7.15, "neighbours": 4, "spins": "opposed", "J_meV": -2.34}, {"pair": "Tc–Tc", "distance_Å": 7.77, "neighbours": 2, "spins": "opposed", "J_meV": -1.69}]}, "ground_state": {"method": "r²SCAN+rVV10", "program": "dft", "energy_above_hull_meV_per_atom": 68, "magnetic_order": "antiferromagnetic"}, "notes_on_the_results": {"notes": ["They are fitted to E = −Σ J e·e over pairs of unit vectors, so a positive J favours parallel spins. There are 5 couplings, out to 9.2 Å, which take in those of longer bonds. Of the couplings, 3 are too small to tell from none, and taken as none. The fit misses the energies by 0.42 meV per spin, where those energies span 13 meV per spin. So large a misfit could hide weak couplings that matter, so the results are rough.", "All of one atom's couplings add up to: Tc +12.7 meV. In such a sum each counts as positive where it favours this order. In the model, parallel spins lie 13 meV per spin above this order, with the structure held.", "In the model this order is stable against every small turn, so no spiral, canting or other order lies lower.", "The remaining notes are on the crystal's structure and ground state.", "The ground state's band edges weren't searched for again with spin–orbit coupling, so its gap with that may be too wide."]}, "run_times": {"this_property": ["r²SCAN+rVV10 single point, 16 runs (spin-polarised): from 10 s (16 atoms, 18 k-points) to 36 s (32 atoms, 9 k-points) on 16 vCPUs (Intel Xeon), summing to 5.3 min.", "UppASD, classical Heisenberg Monte Carlo temperature scan with the model's ground state and spin waves (2 spins and 6 couplings per cell, supercells of some thousands of spins): 16 s on 16 vCPUs (Intel Xeon).", "Together these used 90 vCPU-minutes."]}}